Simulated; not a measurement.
{"formula": "CaSc4Te6", "space_group": "Cmcm", "property": "orbital make-up of the electronic states", "method": {"name": "r²SCAN+rVV10, with Löwdin's projections of the states", "program": "our DFT code", "known_error": "In our tests on 61 crystals, our DFT code and VASP agreed within 0.05 eV on a centre and 1 point on a share nine times in ten, but another choice of orbitals often changes a share by 10 to 60% of itself, and typically moves a centre by 0.1 eV, or by 0.3 for an early metal's d and 0.7 for a metal's p."}, "notes": ["Our DFT code projects the states on free atoms' orbitals, made orthogonal by Löwdin's method, and our own script averages over energy, so counts and shares are approximate.", "A shell's centre is the mean energy of the middle 80% of its filled states, over all its element's atoms, and its marks are the means around their 10% and 90% points. Its count includes its share of the bonds, so a formally empty shell has one too.", "Energies are from the Fermi level, and states are counted down to −17 eV. A shell may have gaps between its marks, so its centre is a mean and needn't be a level. Weight in a distant band can pull a mark far out, and the centre too.", "Densities of states are of both spins, and are converged to about 5%, except beside narrow peaks and in dips. Those at the Fermi level are averaged over about 0.1 eV, so beside a steep edge they take in its tail.", "The rest of the states lies in shells that aren't named, such as most elements' outer s, or in no orbital, as between the atoms. Most metals' empty p shells aren't projected on, so their neighbours' counts and shares take in part of that weight.", "The empty d shell of Ca is projected on for the shares, and not for the counts.", "The d shells of Ca and Sc are wide enough to take in part of the neighbours' states, so their weight in the filled states and at the Fermi level can be too high.", "These states are calculated without spin–orbit coupling, which would split Te 5p."], "structure": {"cell": {"a": 4.156, "b": 13.687, "c": 21.507}, "sites": [["Ca", "4c", 0, 0.1568, 0.25], ["Sc", "8f", 0, 0.091, 0.6268], ["Sc", "8f", 0, 0.3594, 0.5378], ["Te", "4a", 0, 0, 0], ["Te", "4c", 0, 0.8265, 0.25], ["Te", "8f", 0, 0.2704, 0.0867], ["Te", "8f", 0, 0.4525, 0.6595]], "relaxed_in": "r²SCAN+rVV10", "starting_structure": "a calculated one from the Alexandria database"}, "values": {"filled_shells": {"Sc 3d": {"electrons_per_atom": 1.8, "centre_eV": -3.03, "lower_mark_eV": null, "upper_mark_eV": -0.2}, "Te 5s": {"electrons_per_atom": 1.8, "centre_eV": -12.11, "lower_mark_eV": -12.9, "upper_mark_eV": -10.7}, "Te 5p": {"electrons_per_atom": 4.8, "centre_eV": -3.72, "lower_mark_eV": -5.5, "upper_mark_eV": -2.1}}, "states_at_the_fermi_level_per_eV_per_atom": 0.46, "mean_states_per_eV_per_atom_in_ranges_from_the_fermi_level": {"−1.5 to 0 eV": 0.16, "−0.3 to 0 eV": 0.35, "0 to 0.3 eV": 0.53, "0 to 1.5 eV": 1.39}, "shares_at_the_fermi_level_percent": {"Sc 3d": 84, "Te 5p": 8, "Ca 3d": 2, "the rest": 7}, "states_at_the_fermi_level_per_eV_per_atom_of_its_element": {"Ca 3d": 0.076, "Sc 3d": 1.05, "Te 5s": 0.004, "Te 5p": 0.064}}, "ground_state": {"method": "r²SCAN+rVV10", "program": "our DFT code", "energy_above_hull_meV_per_atom": 63, "magnetic_order": "none"}, "notes_on_the_results": {"notes": ["Part of Sc 3d lies far down, among the s bands, which pull its lower mark down to −7.6 eV, so that isn't given as a value.", "Within 1.5 eV of the Fermi level the density of states, per eV and atom and averaged over about 0.1 eV, is highest (2.48) at +1.40 eV. Within 1.5 eV of the Fermi level it is lowest (0.015) at −1.05 eV."]}, "run_times": {"this_property": ["Our DFT code, r²SCAN+rVV10 single point with density of states, 2 runs (22 atoms, 243 k-points, 867-point k-mesh for the density of states): 2.8 to 6.8 min each on 16 vCPUs.", "Of these, the runs added for the analysis of the shells (methods run: r²SCAN+rVV10) used 44 vCPU-minutes.", "Of these, the runs added for the analysis of the Fermi level (methods run: r²SCAN+rVV10) used 1.8 vCPU-hours.", "A calculation may also rest on runs that weren't added for it."]}}